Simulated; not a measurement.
{"formula": "Na3Tb2TmS6", "space_group": "C2/m", "property": "effective masses", "method": {"name": "r²SCAN without spin–orbit coupling or phonons, as the bare bands' conductivity masses, averaged over each edge's carriers at 300 K", "program": "Our DFT code and BoltzTraP2 26.3.1", "known_error": "We have no test with 4f electrons in the core, and in our tests against HSE06 with spin–orbit coupling, r²SCAN's mean masses were 8% off for the electrons of 12 semiconductors and 13% off for the holes of nine, which were mostly too light."}, "notes": ["A carrier's mass is the harmonic mean over directions.", "The distance to the next band is the least at one k-point, among the states within 0.1 eV of the edge.", "Real 4f levels, which are left out, can lie within the gap, and then take the place of a band edge.", "Coordinates of k are in the reciprocal axes of the conventional cell.", "The remaining notes are on the crystal's structure and ground state.", "Tb and Tm are calculated as trivalent, with their 4f electrons held in the core, so those moments and levels are left out. Their PAW files are pslibrary's, regenerated with an added f projector that was set by agreement with VASP.", "Tm's empty 4f level may really lie below the conduction band, and narrow the gap.", "The gap in r²SCAN is usually too narrow, unless a real 4f level lies inside it."], "caution": "Some of these results are doubtful; see the notes after them.", "values": {"electron_mass_mₑ": 0.55, "electron_masses_by_direction_mₑ": {"along b": 0.49, "along a": 0.49, "normal to the ab plane": 0.72}, "electron_density_of_states_mass_mₑ": 1.4, "effective_density_of_conduction_states_at_300_K_per_cm3": 4.1e+19, "conduction_bottom_at": "zone-boundary point k = (0.5, 0.5, −0.5)", "distance_to_the_next_conduction_band_eV": 0.41, "hole_mass_mₑ": 1.0, "hole_masses_by_direction_mₑ": {"along a": 0.79, "along b": 0.79, "normal to the ab plane": 2.7}, "hole_density_of_states_mass_mₑ": 2.0, "effective_density_of_valence_states_at_300_K_per_cm3": 7.1e+19, "valence_top_at": "Γ", "distance_to_the_next_valence_band_eV": 0.0}, "structure": {"cell": {"a": 6.867, "b": 11.895, "c": 7.001, "beta": 109.09}, "sites": [["Na", "2a", 0, 0, 0], ["Na", "4g", 0, 0.3332, 0], ["Tb", "4h", 0, 0.1666, 0.5], ["Tm", "2d", 0, 0.5, 0.5], ["S", "4i", 0.2473, 0, 0.7276], ["S", "8j", 0.2403, 0.3356, 0.728]], "relaxed_in": "r²SCAN", "starting_structure": "a calculated one from the Alexandria database"}, "ground_state": {"method": "r²SCAN", "program": "our DFT code", "energy_above_hull_meV_per_atom": 1, "magnetic_order_without_4f_moments": "none"}, "notes_on_the_results": {"notes": ["Two bands meet at the valence top, to within 5 meV.", "HSE06 puts the conduction bottom at zone-boundary point k = (0, 1, 0), so the electrons' masses may differ from these."]}, "run_times": {"this_property": ["Our DFT code, r²SCAN single point with band energies, 6 runs (12 atoms, 36 k-points): from 10 s (bands at 299 k-points) to 22 s (bands at 268 k-points) on 16 vCPUs (Intel Xeon), summing to 86 s.", "BoltzTraP2, band interpolation and Boltzmann transport (12 atoms, 5 bands, 702 irreducible k-points): 23 s on 4 vCPUs (AMD EPYC).", "Together these used 24 vCPU-minutes."]}}